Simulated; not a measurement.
{"formula": "ZrV2O7", "space_group": "Pa-3", "property": "relaxed structure and formation energy", "method": {"name": "r²SCAN", "program": "dft", "known_error": "On oxides and halides in our tests, it missed measured formation enthalpies by 0.07 eV per atom and volumes by 1% on average. Its competing phases and elements may have used one too. Put on one zero, their energies agreed within 0.13 meV per atom in nine of ten, but about one magnetic run in fifty ended in another state."}, "notes": ["A learned potential took the relaxation's first steps, and DFT finished it. No distortion of lower symmetry was looked for, except any that an order of spins or orbitals brings, so the crystal may be unstable against one.", "The hull is built from a list of measured and predicted phases of these elements, in the same method. Most of those were relaxed by a learned potential and then loosely by DFT, which in a few left the potential's cell as it was.", "In our tests the cohesive energies of 22 transition metals missed by 0.4 eV per atom on average, and a compound carries its elements' errors in proportion.", "A label such as O1 counts that element's sites, in the structure's order.", "The formation energy is relative to ω-Zr (lower in r²SCAN than its usual form), bcc V and O₂ molecules.", "Our list of phases has no other structure of this formula, so none was compared.", "In our tests on thirteen oxides of pentavalent V, the gap in r²SCAN was from 13% narrower than the measured one to 30% wider, and more often wider."], "values": {"formation_energy_eV_per_atom": -2.892, "energy_above_hull_meV_per_atom": 0, "cohesive_energy_eV_per_atom": 6.38, "band_gap_eV": 2.98, "gap_is_direct": false, "least_direct_gap_eV": 3.01, "density_g_per_cm3": 2.86, "volume_Å3_per_atom": 17.71, "magnetic_order": "none", "dimensions_of_bonding": 3, "is_polar": false, "nearest_neighbours_Å": {"V–O": 1.69, "Zr–O": 2.08}, "neighbours": {"Zr": "6 O at 2.08 Å [ZrO₆ octahedron]", "V": "4 O (3 at 1.69 and 1 at 1.76 Å) [VO₄ tetrahedron]", "O1": "2 V at 1.76 Å (180° apart)", "O2": "1 V at 1.69 Å and 1 Zr at 2.08 Å (V–O–Zr 164°)"}, "shortest_distances_of_other_pairs_Å": {"V–V": 3.53, "Zr–V": 3.73}, "lowest_mixture_of_other_formulas": [{"formula": "V2O5", "space_group": "P4/n", "share_of_atoms": 0.7, "formation_energy_eV_per_atom": -2.478, "structure_is_from": "our own calculations"}, {"formula": "ZrO2", "space_group": "P2_1/c", "share_of_atoms": 0.3, "formation_energy_eV_per_atom": -3.742, "structure_is_from": "the Materials Project"}], "energy_above_that_mixture_meV_per_atom": -35}, "measured": ["Measured: density 3.0223 g/cm³ (cubic, ceramic, 300 K, XRD Rietveld refinement).", "Measured: optical gap 2.05 eV (ceramic, 298 K, UV-vis absorption)."], "structure": {"cell": {"a": 8.914}, "sites": [["Zr", "4a", 0, 0, 0], ["V", "8c", 0.3858, 0.3858, 0.3858], ["O", "4b", 0.5, 0.5, 0.5], ["O", "24d", 0.0636, 0.7051, 0.4082]], "relaxed_in": "r²SCAN", "before_relaxation": {"source": "a calculated one from the Materials Project", "space_group": "Pa-3", "cell": {"a": 8.939}, "sites": [["Zr", "4a", 0, 0, 0], ["V", "8c", 0.3858, 0.3858, 0.3858], ["O", "4b", 0.5, 0.5, 0.5], ["O", "24d", 0.0634, 0.7046, 0.4089]]}}, "notes_on_the_results": {"notes": ["Through its 6 O, Zr shares corners with 6 V. Through its 4 O, V shares corners with 3 Zr and 1 V (V–O–V 180°).", "The V₂O₅ in the mixture lies 12 meV per atom below a measured form, which is in space group Pmmn (COD 2020756).", "The relaxed crystal is itself among the listed phases, one from the Materials Project, and the Materials Project or the COD lists a sample in its space group.", "No moments survive from a start with parallel spins.", "The band gap is indirect, from a point near k = (0.3, 0, 0) to Γ. At their nearest, the two edges' k-points lie 0.21 Å⁻¹ apart. The least direct gap lies at Γ. Here k is in the reciprocal axes of the conventional cell."]}, "run_times": {"relaxation_and_ground_state": ["The learned potential PET-OMat, first guess at the structure, which DFT may not use (40 atoms): 8 s on 4 vCPUs (AMD EPYC).", "r²SCAN single point, 2 runs (40 atoms): 10 s (54 k-points) and 12 s (3×3×3 k-mesh, spin-polarised) on 16 vCPUs (AMD EPYC).", "r²SCAN relaxation (40 atoms, 3×3×3 k-mesh, 6 steps): 12 s on 16 vCPUs (Intel Xeon).", "r²SCAN single point with band energies, 2 runs (40 atoms, 3×3×3 k-mesh): 13 s (bands at 15 k-points) and 21 s (bands at 32 k-points) on 16 vCPUs (AMD EPYC).", "Together these used 19 vCPU-minutes."]}}